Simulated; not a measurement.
{"formula": "Ba3InS4Cl", "space_group": "I4/mcm", "property": "relaxed structure and ground state", "method": {"name": "r²SCAN+D3", "program": "dft", "in_general": "The crystal is relaxed with density functional theory in a plane-wave PAW code, using r²SCAN+D3, with spin. That is r²SCAN, a meta-GGA functional, with the D3(BJ) correction for dispersion forces. DFT starts from a learned potential's guess (PET-MAD or PET-OMat) where that lies near the starting structure, and from the starting structure too where the guess goes far. A few collinear magnetic orders are tried wherever a moment survives, and the relaxation keeps the starting symmetry unless such an order lowers it. All this is at 0 K, for perfectly ordered crystals, without zero-point energy, spin–orbit coupling or a Hubbard U. D3 adds an attraction between pairs of atoms, whose strength goes by their elements and their numbers of neighbours. It is used with Becke–Johnson damping and without its three-body term. D4 has one, but its pair terms differ too, since they depend on charges and have other fitted numbers. In the binding between layers, chains or molecules, that difference outweighed the triples in about half of 38 crystals that we compared. For some elements the pairs' strength can change abruptly with the number of neighbours, which put steps of up to 75 meV per atom in the energies of their measured crystals as we scaled the cells. Such steps turned up with Cr, Mn, Fe, Co, Ni, Ge, Mo, Tc, Ru, Pd, In, Sn, W, Re, Tl and Pb, though seldom with some of them."}, "notes": ["The dispersion term of r²SCAN+D3 can change abruptly with an atom's number of neighbours. As we scaled measured crystals' cells, this put steps of up to 5 meV per atom in the energies of some with In. We didn't check this crystal or its elements' references for such a step. One could make its cell and energy wrong."], "structure": {"cell": {"a": 8.343, "c": 14.433}, "sites": [["Ba", "4a", 0, 0, 0.25], ["Ba", "8h", 0.1535, 0.6535, 0], ["In", "4b", 0, 0.5, 0.25], ["S", "16l", 0.1594, 0.6594, 0.3575], ["Cl", "4c", 0, 0, 0]], "relaxed_in": "r²SCAN+D3", "starting_structure": "a measured one from the Crystallography Open Database", "before_relaxation": {"space_group": "I4/mcm", "cell": {"a": 8.361, "c": 14.381}, "sites": [["Ba", "4a", 0, 0, 0.25], ["Ba", "8h", 0.1543, 0.6543, 0], ["In", "4b", 0, 0.5, 0.25], ["S", "16l", 0.1579, 0.6579, 0.3578], ["Cl", "4c", 0, 0, 0]]}}, "values": {"volume_Å3_per_atom": 27.9, "density_g_per_cm3": 4.57, "formation_energy_eV_per_atom": -2.148, "band_gap_eV": 3.3, "least_direct_gap_eV": 3.4, "magnetic_order": "none"}, "measured": ["Measured at an unlisted temperature: a = 8.361 Å and c = 14.381 Å (Pan et al., Journal of Solid State Chemistry, 2014; COD 1562238). The relaxed volume is 0.1% smaller. In the measured cell, the relaxed fractional coordinates put every atom within 0.02 Å of its measured place."], "notes_on_the_results": {"notes": ["Relaxed Ba₃InS₄Cl: space group I4/mcm, 18 atoms in the primitive cell, 27.90 Å³ per atom, 4.57 g/cm³", "Neighbours: Ba1 has 8 S at 3.50 Å and 2 Cl at 3.61 Å. Ba2 has 6 S (2 at 3.02 and 4 at 3.32 Å) and 2 Cl at 3.16 Å. In has 4 S at 2.44 Å [InS₄ tetrahedron, angles 101 to 114°]. S has 1 In at 2.44 Å and 5 Ba (1 at 3.02, 2 at 3.32 and 2 at 3.50 Å). Cl has 6 Ba (4 at 3.16 and 2 at 3.61 Å). The shortest Ba–Ba distance is 3.62 Å.", "Formation energy: −2.148 eV per atom, from bcc Ba (space group Im-3m), fcc In (space group Fm-3m, not its usual form), orthorhombic S₈ (space group Fddd) and Cl₂ molecules.", "Magnetism: no moments survive from a start with parallel spins.", "Band gap (r²SCAN+D3): 3.30 eV, indirect, from Γ to the zone-boundary point k = (0, 0, 1). The least direct gap is 3.40 eV, at the zone-boundary point k = (0, 0, 1). Here k is in the reciprocal axes of the conventional cell."]}, "run_times": {"this_calculation": ["r²SCAN+D3 single point, 2 runs (18 atoms): 13 s (75 k-points) and 17 s (16 k-points, spin-polarised) on 4 vCPUs (AMD EPYC).", "r²SCAN+D3 relaxation (18 atoms, 16 k-points, 5 steps): 15 s on 4 vCPUs (AMD EPYC).", "r²SCAN+D3 single point with band energies (18 atoms, 16 k-points, bands at 38 k-points): 19 s on 16 vCPUs (Intel Xeon).", "r²SCAN+D3 single point with band energies, 2 runs (18 atoms, 16 k-points): 9 s (bands at 6 k-points) and 12 s (bands at 13 k-points) on 4 vCPUs (AMD EPYC).", "s-dftd3, D3 dispersion energies at several volumes (18 atoms): 2 s on 4 vCPUs (AMD EPYC).", "Together these used 9.6 vCPU-minutes."]}}